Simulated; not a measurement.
{"formula": "La2RhSe", "space_group": "Cmcm", "property": "electric field gradients and quadrupole couplings", "method": {"name": "r²SCAN+rVV10", "program": "dft", "known_error": "In our tests on 74 crystals, 83 quadrupole couplings of various elements lay typically 10% from the measured ones, and within 25% four times in five, though small ones can be far off."}, "notes": ["The gradients are for atoms at rest. Vzz is the tensor's principal value of largest size. A coupling is the size of eQVzz/h, for the isotope's tabulated quadrupole moment Q (Stone, IAEA, INDC(NDS)-0833, 2021). A site's number counts its element's sites in the structure's order."], "caution": "Some of these results are doubtful; see the notes after them.", "values": {"sites": {"La1": {"Vzz_1e21_V_per_m2": -3.93, "asymmetry": 0.45, "Vzz_axis": "along a", "isotope": "139La", "quadrupole_coupling_size_MHz": 19.6, "highest_NQR_line_MHz": 4.11}, "La2": {"Vzz_1e21_V_per_m2": -3.6, "asymmetry": 0.3, "Vzz_axis": "along c", "isotope": "139La", "quadrupole_coupling_size_MHz": 18.0, "highest_NQR_line_MHz": 3.81}, "Rh": {"Vzz_1e21_V_per_m2": -3.09, "asymmetry": 0.32}, "Se": {"Vzz_1e21_V_per_m2": -1.43, "asymmetry": 0.98}}}, "structure": {"cell": {"a": 4.063, "b": 23.242, "c": 4.442}, "sites": [["La", "4c", 0, 0.0585, 0.25], ["La", "4c", 0, 0.3281, 0.25], ["Rh", "4c", 0, 0.4507, 0.25], ["Se", "4c", 0, 0.1919, 0.25]], "relaxed_in": "r²SCAN+rVV10", "starting_structure": "a calculated one from the Alexandria database"}, "ground_state": {"method": "r²SCAN+rVV10", "program": "dft", "energy_above_hull_meV_per_atom": 75, "magnetic_order": "none"}, "notes_on_the_results": {"notes": ["At Rh and Se, a coarser mesh of k-points may change the gradient by up to a quarter, or by 0.04 × 10²¹ V/m² where it is small.", "Where the asymmetry is near 1, Vzz's sign and axis say little."]}, "run_times": {"this_property": ["r²SCAN+rVV10 single point with electric field gradients, 2 runs (8 atoms): 19 s (1,120 k-points) and 44 s (1,920 k-points) on 16 vCPUs (Intel Xeon)."]}}